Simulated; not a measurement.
{"formula": "RbPaTe2Cl", "space_group": "P2_1/m", "property": "effective masses", "method": {"name": "r²SCAN+rVV10 without spin–orbit coupling or phonons, as the bare bands' conductivity masses, averaged over each edge's carriers at 300 K", "program": "The DFT code and BoltzTraP2 26.3.1"}, "notes": ["A carrier's mass is the harmonic mean over directions.", "The distance to the next band is the least at one k-point, among the states within 0.1 eV of the edge.", "The masses are averaged over magnetic domains.", "The moments are held in their order, which a real crystal may have lost at 300 K. Another order, even of nearly the same energy, can halve or double a heavy mass.", "Values are capped at 50 mₑ. A heavier mass is only rough, and the interpolation's noise can make it far too light.", "In reality an actinide's 5f bands are much changed by spin–orbit coupling and by correlation, which are left out, so the figures for any edge that is made of them are only a rough guide.", "The remaining notes are on the crystal's structure and ground state.", "Few compounds of Pa have been made, so a missing competing phase is likelier than usual.", "A partly filled 5f shell has several states in r²SCAN, and a calculation can end in one that is up to 0.1 eV per atom above the lowest, with another gap and another ranking of the magnetic orders.", "r²SCAN puts the filled 5f levels of protactinium too high and the empty ones too low, so the real gap may be much wider than r²SCAN's.", "With spin–orbit coupling a gap in r²SCAN+rVV10 is usually too narrow, so it needn't be nearer the real one than the gap without.", "r²SCAN+rVV10 can choose the wrong magnetic order, or give one to a crystal that really has none."], "caution": "Some of these results are doubtful; see the notes after them.", "values": {"electron_mass_mₑ": 20, "electron_masses_by_direction_mₑ": {"along b": 8.3, "at 5° from the normal to the ab plane": 44, "at 5° from a": "over 50"}, "electron_density_of_states_mass_mₑ": 9.8, "effective_density_of_conduction_states_at_300_K_per_cm3": 7.7e+20, "distance_to_the_next_conduction_band_of_its_spin_eV": 0.05, "hole_mass_mₑ": "over 50", "hole_masses_by_direction_mₑ": {"along c": "over 50", "along b": "over 50", "normal to the bc plane": "over 50"}, "hole_density_of_states_mass_mₑ": 21, "effective_density_of_valence_states_at_300_K_per_cm3": 2.5e+21, "distance_to_the_next_valence_band_of_its_spin_eV": 0.05}, "structure": {"cell": {"a": 9.254, "b": 4.501, "c": 9.688, "beta": 106.24}, "sites": [["Rb", "2e", 0.2087, 0.25, 0.304], ["Pa", "2e", 0.3371, 0.25, 0.8132], ["Te", "2e", 0.6248, 0.25, 0.3832], ["Te", "2e", 0.6876, 0.25, 0.9672], ["Cl", "2e", 0.0431, 0.25, 0.7052]], "relaxed_in": "r²SCAN+rVV10", "starting_structure": "a calculated one from the Alexandria database"}, "ground_state": {"method": "r²SCAN+rVV10", "program": "dft", "energy_above_hull_meV_per_atom": 23, "magnetic_order": "antiferromagnetic"}, "notes_on_the_results": {"notes": ["Electrons: 8.29 mₑ along b, 43.5 at 5° from the normal to the ab plane and 200 at 5° from a, with a harmonic mean of 20.2. Their density-of-states mass, with all bands and valleys, is 9.78 mₑ. At the edge's own wavevector, the next band of its spin lies 0.11 eV higher. Among the states within 0.1 eV of the edge, that vertical distance falls to about 0.05 eV.", "Holes: 560 mₑ along c, 2500 along b and 19000 normal to the bc plane, with a harmonic mean of 1300. Their density-of-states mass, with all bands and valleys, is 21.4 mₑ. At the edge's own wavevector, the next band of its spin lies 0.05 eV lower. Among the states within 0.1 eV of the edge, that vertical distance is no smaller.", "HSE06 puts a band edge in another valley, so the masses may differ from these.", "The gap of these bands, 0.77 eV, is well under HSE06's, 2.25, so their edges may be other states than the real ones, or have other shapes.", "The magnetic cell is twice as large as the crystal's primitive cell. That folds the bands, so the next band can be the same one, brought from another wavevector.", "The remaining notes are on the crystal's structure and ground state.", "The crystal's relaxation moved far from the starting structure.", "The ground state's moments on protactinium are the spins alone, without the orbital moments that spin–orbit coupling brings. The real moments on protactinium, and their order, may be quite different, or they may vanish."], "on_the_method": {"known_error": "We have no test on magnets or on bands as narrow as its electrons' and holes', whose masses depend strongly on the functional, and whose real carriers often hop as small polarons."}}, "run_times": {"this_property": ["r²SCAN+rVV10 single point with band energies, 6 runs (20 atoms, 48 k-points, spin-polarised): from 45 s (bands at 42 k-points) to 4.6 min (bands at 320 k-points) on 16 vCPUs, summing to 17 min.", "BoltzTraP2, band interpolation and Boltzmann transport (20 atoms, 20 bands, 340 irreducible k-points): 5 s on 4 vCPUs (Intel Xeon).", "Together these used 4.5 vCPU-hours."]}}